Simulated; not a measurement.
{"formula": "Y3MgRhIr2Sn2", "space_group": "Amm2", "property": "band gap", "method": {"name": "HSE06, without phonons or spin–orbit coupling", "program": "dft", "known_error": "In our tests HSE06 closed several narrow gaps, of up to 0.3 eV, and an optical one of 0.75 eV. A zero can also be false where the real crystal has a lower symmetry."}, "values": {"band_gap_eV": 0.0, "band_gap_with_spin_orbit_eV": null}, "structure": {"cell": {"a": 4.003, "b": 12.688, "c": 7.426}, "sites": [["Y", "2a", 0, 0, 0], ["Y", "4d", 0, 0.2085, 0.3926], ["Mg", "2b", 0.5, 0, 0.3487], ["Rh", "2a", 0, 0, 0.6059], ["Ir", "4e", 0.5, 0.1622, 0.0933], ["Sn", "4e", 0.5, 0.1286, 0.7162]], "relaxed_in": "r²SCAN", "starting_structure": "a calculated one from the Open Quantum Materials Database"}, "ground_state": {"method": "r²SCAN", "program": "dft", "energy_above_hull_meV_per_atom": 25, "band_gap_eV": 0.0, "band_gap_with_spin_orbit_eV": 0.0, "magnetic_order": "none"}, "notes_on_the_results": {"notes": ["HSE06 with spin–orbit coupling wasn't run, since so plain a metal would have no gap with it either."]}, "run_times": {"this_property": ["HSE06 single point with band energies (9 atoms, 105 k-points, bands at 9 k-points): 36 s on 16 vCPUs (AMD EPYC)."]}}